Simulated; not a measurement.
{"formula": "Sr4Au2In5", "space_group": "P2/m", "property": "plasma frequency and Fermi velocity", "method": {"name": "r²SCAN", "program": "The DFT code and BoltzTraP2 26.3.1", "known_error": "In our tests on 28 metals, its plasma frequencies missed the measured ones by 13% in the median and were mostly too high, most of all in the magnets Fe and FeSn, at 1.7 and 2.6 times the measured."}, "notes": ["BoltzTraP2 interpolated the bands from 3600 irreducible k-points. The sums over the Fermi surface are at 300 K, without spin–orbit coupling. The plasma frequency is Drude's, unscreened. All electrons are taken to have one mean free path λ, which isn't calculated. Correlations that make electrons heavier are left out."], "structure": {"cell": {"a": 8, "b": 3.963, "c": 10.308, "beta": 94.13}, "sites": [["Sr", "2m", 0.2495, 0, 0.552], ["Sr", "2m", 0.3336, 0, 0.1294], ["Au", "2n", 0.438, 0.5, 0.3634], ["In", "1b", 0, 0.5, 0], ["In", "2n", 0.0557, 0.5, 0.2941], ["In", "2n", 0.3013, 0.5, 0.8361]], "relaxed_in": "r²SCAN", "starting_structure": "a calculated one from the Alexandria database"}, "values": {"plasma_frequency_eV": 3.92, "rms_fermi_velocity_1e5_m_per_s": 6.0, "resistivity_times_mean_free_path_1e-16_ohm_m2": 21.2, "lowest_plasma_frequency_eV": 3.06, "highest_plasma_frequency_eV": 5.09, "resistivity_times_mean_free_path_along_best_axis_1e-16_ohm_m2": 14.0, "resistivity_times_mean_free_path_along_worst_axis_1e-16_ohm_m2": 29.5}, "ground_state": {"method": "r²SCAN", "program": "dft", "energy_above_hull_meV_per_atom": 115, "magnetic_order": "none"}, "notes_on_the_results": {"notes": ["The plasma frequency is 5.09 eV along b, 3.30 at 9° from a and 3.06 at 9° from the normal to the ab plane, with a root mean square of 3.92. On their own k-mesh, these sums have 0.48 states per eV and atom at the Fermi level.", "The resistivity times λ is 14.0 × 10⁻¹⁶ Ω m² along b, 27.4 at 5° from [10−1] and 29.5 at 19° from [101], with a harmonic mean of 21.2."]}, "run_times": {"this_property": ["r²SCAN single point with band energies, 11 runs (11 atoms, 140 k-points): from 14 s (bands at 72 k-points) to 81 s (bands at 1,200 k-points) on 16 vCPUs (Intel Xeon), summing to 8.1 min.", "BoltzTraP2, band interpolation and Boltzmann transport, 4 runs (11 atoms, 8 bands): from 7 s (72 irreducible k-points) to 17 s (1,308 irreducible k-points) on 4 vCPUs (AMD EPYC), summing to 44 s.", "BoltzTraP2, band interpolation and Boltzmann transport (11 atoms, 8 bands, 3,600 irreducible k-points): 49 s on 32 vCPUs (AMD EPYC).", "Together these used 2.6 vCPU-hours."]}}